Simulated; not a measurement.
{"formula": "MnPt2", "space_group": "Cmcm", "property": "electric field gradients and quadrupole couplings", "method": {"name": "r²SCAN", "program": "dft", "known_error": "These runs use the DFT code's usual PAW data, as the ground state did."}, "notes": ["The gradients are for atoms at rest. Vzz is the tensor's principal value of largest size. A coupling is the size of eQVzz/h, for the isotope's tabulated quadrupole moment Q (Stone, IAEA, INDC(NDS)-0833, 2021). A site's number counts its element's sites in the structure's order.", "Spin–orbit coupling is left out, which can move the gradients at and beside Pt. In our tests it moved some heavy elements' by next to nothing, and Bi's in Bi₂Se₃ by over half.", "The gradients are those of the magnetic state, whose order, uneven filling of the orbitals or slight distortion can give a site a gradient or an asymmetry that the structure's symmetry forbids. Where it makes a site's atoms differ, the largest is given. An NQR line leaves out the hyperfine field of that order, which would split it.", "The remaining notes are on the crystal's structure and ground state.", "r²SCAN can give a metal moments that are too large, or that the real one lacks, and can choose the wrong order.", "r²SCAN's large moments on Mn made several metals' volumes over 5% too large in our tests."], "caution": "Some of these results are doubtful; see the notes after them.", "values": {"sites": {"Mn": {"Vzz_1e21_V_per_m2": -1.86, "asymmetry": 0.78, "isotope": "55Mn", "quadrupole_coupling_size_MHz": 14.8, "highest_NQR_line_MHz": 4.07}, "Pt1": {"Vzz_1e21_V_per_m2": 6.42, "asymmetry": 0.83, "Vzz_axis": "along a"}, "Pt2": {"Vzz_1e21_V_per_m2": 5.8, "asymmetry": 0.01, "Vzz_axis": "along b"}}}, "structure": {"cell": {"a": 3.832, "b": 11.813, "c": 3.968}, "sites": [["Mn", "4c", 0, 0.0866, 0.25], ["Pt", "4c", 0, 0.4206, 0.25], ["Pt", "4c", 0, 0.7446, 0.25]], "relaxed_in": "r²SCAN", "starting_structure": "a calculated one from the Alexandria database"}, "ground_state": {"method": "r²SCAN", "program": "dft", "energy_above_hull_meV_per_atom": 34, "magnetic_order": "antiferromagnetic"}, "notes_on_the_results": {"notes": ["By Löwdin's projections in the DFT code, Pt1's d orbitals hold 9.10 electrons, and dxy + dx²−y² − (dxz + dyz)/2 − dz² is −0.10, with z along the axis of Vzz; Pt2's d orbitals hold 9.07 electrons, and dxy + dx²−y² − (dxz + dyz)/2 − dz² is −0.06, with z along the axis of Vzz. These counts move charge from anions to cations, so they compare only between sites with like neighbours, and to about 0.03 electron. A positive imbalance makes Vzz more positive, but uneven p orbitals, which aren't counted, often outweigh it.", "The gradient at Pt1 and Pt2 is what is left of large parts that cancel.", "At Mn, a coarser mesh of k-points may change the gradient by up to a quarter, or by 0.04 × 10²¹ V/m² where it is small.", "We haven't compared a gradient at Pt1 and Pt2 with measurement, so the known error doesn't cover it.", "Where the asymmetry is near 1, Vzz's sign and axis say little.", "The remaining notes are on the crystal's structure and ground state.", "Another structure of this formula, one built by analogy with a form of MnPd₂, in space group Pnma, lies 21 meV per atom below the crystal."]}, "run_times": {"this_property": ["r²SCAN single point with electric field gradients (6 atoms, 4,116 k-points, spin-polarised): 54 s on 16 vCPUs (Intel Xeon).", "r²SCAN single point with electric field gradients on a coarser k-mesh as a check (6 atoms, 2,112 k-points, spin-polarised): 2.5 min on 4 vCPUs (Intel Xeon).", "r²SCAN single point (6 atoms, 972 k-points, spin-polarised): 2.3 min on 4 vCPUs (AMD EPYC).", "Together these used 33 vCPU-minutes."]}}